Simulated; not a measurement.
{"formula": "Na2CeNpN4", "space_group": "P2/m", "property": "electric field gradients and quadrupole couplings", "method": {"name": "r²SCAN", "program": "dft", "known_error": "In our tests on 74 crystals, none a known magnet or with a U, 83 quadrupole couplings lay typically 10% from the measured ones, but small ones can be far off, and in four salts with nearly degenerate d orbitals Fe's Mössbauer splittings were mostly 1.6 to 3 times too large."}, "notes": ["The gradients are for atoms at rest. Vzz is the tensor's principal value of largest size. A coupling is the size of eQVzz/h, for the isotope's tabulated quadrupole moment Q (Stone, IAEA, INDC(NDS)-0833, 2021). A site's number counts its element's sites in the structure's order.", "Spin–orbit coupling is left out, which can move the gradients at and beside Ce and Np. In our tests it moved some heavy elements' by next to nothing, and Bi's in Bi₂Se₃ by over half.", "The gradients are those of the magnetic state, whose order, uneven filling of the orbitals or slight distortion can give a site a gradient or an asymmetry that the structure's symmetry forbids. Where it makes a site's atoms differ, the largest is given. An NQR line leaves out the hyperfine field of that order, which would split it.", "The remaining notes are on the crystal's structure and ground state.", "A partly filled 5f shell has several states in r²SCAN, and a calculation can end in one that is up to 0.1 eV per atom above the lowest, with another gap and another ranking of the magnetic orders.", "The ground state's moments on neptunium are the spins alone, without the orbital moments that spin–orbit coupling brings. The real moments on neptunium, and their order, may be quite different, or they may vanish.", "r²SCAN puts the filled 5f levels of neptunium too high and the empty ones too low, so the real gap may be much wider than r²SCAN's.", "With spin–orbit coupling a gap in r²SCAN is usually too narrow, so it needn't be nearer the real one than the gap without.", "r²SCAN can choose the wrong magnetic order, or give one to a crystal that really has none."], "caution": "Some of these results are doubtful; see the notes after them.", "structure": {"cell": {"a": 5.918, "b": 3.551, "c": 6.045, "beta": 109.39}, "sites": [["Na", "1a", 0, 0, 0], ["Na", "1f", 0, 0.5, 0.5], ["Ce", "1e", 0.5, 0.5, 0], ["Np", "1g", 0.5, 0, 0.5], ["N", "2m", 0.3184, 0, 0.7384], ["N", "2n", 0.3113, 0.5, 0.2841]], "relaxed_in": "r²SCAN", "starting_structure": "a calculated one from the Alexandria database"}, "values": {"sites": {"Na1": {"Vzz_1e21_V_per_m2": -0.69, "asymmetry": 0.82, "Vzz_axis": "at 41° to its shortest bond (to N)", "isotope": "23Na", "quadrupole_coupling_size_MHz": 1.73, "highest_NQR_line_MHz": 0.96}, "Na2": {"Vzz_1e21_V_per_m2": -1.04, "asymmetry": 0.47, "Vzz_axis": "along a", "isotope": "23Na", "quadrupole_coupling_size_MHz": 2.61, "highest_NQR_line_MHz": 1.35}, "Ce": {"Vzz_1e21_V_per_m2": null}, "Np": {"Vzz_1e21_V_per_m2": null}, "N1": {"Vzz_1e21_V_per_m2": 1.42, "asymmetry": 0.59, "isotope": "14N", "quadrupole_coupling_size_MHz": 0.702, "highest_NQR_line_MHz": 0.629}, "N2": {"Vzz_1e21_V_per_m2": -1.45, "asymmetry": 0.9, "isotope": "14N", "quadrupole_coupling_size_MHz": 0.715, "highest_NQR_line_MHz": 0.697}}}, "ground_state": {"method": "r²SCAN", "program": "dft", "energy_above_hull_meV_per_atom": 0, "magnetic_order": "antiferromagnetic"}, "notes_on_the_results": {"notes": ["In 10²¹ V/m², Vzz comes out as +34.4 (asymmetry 0.57) at Ce and +68.3 (asymmetry 0.57) at Np. That isn't given as a value, since the f shell may be partly filled, and this calculation can't be relied on for which of its orbitals are filled.", "Where the asymmetry is near 1, Vzz's sign and axis say little."]}, "run_times": {"this_property": ["r²SCAN single point with electric field gradients (16 atoms, 160 k-points, spin-polarised): 59 s on 16 vCPUs (Intel Xeon)."]}}